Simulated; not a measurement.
{"formula": "CaNbVO6", "space_group": "P-31c", "property": "Seebeck coefficient against doping and temperature", "of": {"carriers": "electrons"}, "method": {"name": "Boltzmann equation at a constant relaxation time, on HSE06's bands with spin–orbit coupling, as our own script fitted them to its levels and r²SCAN's", "program": "The DFT code and BoltzTraP2 26.3.1", "known_error": "In our only tests with gaps over 1 eV in r²SCAN, on three oxides and TiCoSb, whose gaps reach 2.2 eV, it fell short of all 14 measured coefficients, typically by a third. Our checks add no k-points between the lines that a note describes, so a value can occasionally be off by several times what they show, above all where many bands cross near an edge, as in a supercell."}, "notes": ["Each mass is that of one parabolic band with as many electrons and the same conductivity or Seebeck coefficient.", "The values without an axis are for grains of all orientations side by side.", "While one sign of carrier conducts, the coefficient depends on how the relaxation time changes with energy, and not on its length. The second set of values has scattering in proportion to the density of states, which in doped crystals missed measurements by more, nearly always falling short, and sometimes had the wrong sign.", "Doping only moves the Fermi level in the static crystal's bands, which is crude at 10²¹ per cm³. Phonon drag and polarons are left out, and whether the crystal can be so doped or so heated isn't calculated.", "The remaining notes are on the crystal's structure and ground state.", "In our tests on thirteen oxides of pentavalent V, the gap in r²SCAN was from 13% narrower than the measured one to 30% wider, and more often wider."], "caution": "Some of these results are doubtful; see the notes after them.", "structure": {"cell": {"a": 5.1, "c": 9.973}, "sites": [["Ca", "2b", 0, 0, 0], ["Nb", "2c", "1/3", "2/3", 0.25], ["V", "2d", "2/3", "1/3", 0.25], ["O", "12i", 0.0154, 0.3804, 0.644]], "relaxed_in": "r²SCAN", "starting_structure": "a calculated one from the Alexandria database"}, "values": {"net_doping_per_cm3": [1e+18, 1e+19, 1e+20, 1e+21], "seebeck_coefficient_microvolt_per_K": {"300 K": [-781, -583, -386, -199], "600 K": [-841, -642, -444, -246], "900 K": [-869, -670, -472, -272]}, "seebeck_coefficient_with_scattering_by_density_of_states_microvolt_per_K": {"300 K": [-696, -498, -302, -128], "600 K": [-799, -600, -402, -209], "900 K": [-842, -644, -446, -248]}, "seebeck_coefficient_by_axis_microvolt_per_K": {"a": {"300 K": [-782, -583, -386, -199], "600 K": [-837, -639, -440, -241], "900 K": [-860, -662, -464, -264]}, "c": {"300 K": [-775, -577, -382, -208], "600 K": [-892, -694, -496, -303], "900 K": [-946, -748, -550, -354]}}, "conductivity_over_relaxation_time_1e18_per_ohm_m_s": {"300 K": [0.004, 0.04, 0.39, 3.6], "600 K": [0.0024, 0.024, 0.24, 2.3], "900 K": [0.0017, 0.017, 0.17, 1.6]}, "conductivity_over_relaxation_time_by_axis_1e18_per_ohm_m_s": {"a": {"300 K": [0.0057, 0.057, 0.56, 5.0], "600 K": [0.0034, 0.034, 0.34, 3.2], "900 K": [0.0023, 0.023, 0.23, 2.2]}, "c": {"300 K": [0.0007, 0.007, 0.068, 0.59], "600 K": [0.0005, 0.005, 0.05, 0.49], "900 K": [0.00049, 0.0049, 0.049, 0.48]}}, "fermi_level_above_the_conduction_band_bottom_eV": {"300 K": [-0.17, -0.11, -0.05, 0.01], "600 K": [-0.41, -0.29, -0.17, -0.05], "900 K": [-0.66, -0.48, -0.31, -0.12]}, "conductivity_mass_in_electron_masses": {"300 K": [7.0, 7.0, 7.1, 7.9], "600 K": [12, 12, 12, 12], "900 K": [16, 16, 16, 17]}, "seebeck_mass_in_electron_masses": {"300 K": [9.3, 9.3, 9.3, 9.5], "600 K": [7.4, 7.4, 7.3, 7.0], "900 K": [6.1, 6.1, 6.1, 5.9]}, "highest_power_factor_over_relaxation_time_1e10_W_per_m_K2_s": {"300 K": 14, "600 K": 14, "900 K": 12}, "doping_at_that_power_factor_per_cm3": {"300 K": 1e+21, "600 K": 1e+21, "900 K": 1e+21}, "seebeck_coefficient_at_that_power_factor_microvolt_per_K": {"300 K": -199, "600 K": -246, "900 K": -272}, "gap_of_these_bands_eV": 3.57}, "ground_state": {"method": "r²SCAN", "program": "dft", "energy_above_hull_meV_per_atom": 85, "magnetic_order": "none"}, "notes_on_the_results": {"notes": ["The electrons are so heavy that they may hop rather than move in bands, which the calculation assumes.", "The bands are r²SCAN's, corrected by a fit to HSE06's own levels at 38 k-points. Near the edges the fit misses a point that is left out of it by about 3 meV, on average.", "The bands have a gap of 3.57 eV.", "Within 0.3 eV of their bottom, the conduction bands have minima at a point near k = (0.33, 0.33, 0.44) (2 valleys), at Γ (one valley, 0.03 eV higher), at K (2 valleys, 0.05 eV higher), at A (one valley, 0.11 eV higher) and further off at other points. Here k is in the reciprocal axes of the conventional cell. Valleys with a barrier of under 15 meV between them count as one. Where two bands cross, the interpolation can make the crossing look like a valley.", "The sums count the calculated bands' states within 1.2 eV of the band edges, with BoltzTraP2's limit on the Fermi function's argument (fd._FD_XMAX) set to 60. For the second set, our script finds the mean squared velocity at each energy in bins of 0.005 meV, on up to eight randomly shifted k-meshes.", "BoltzTraP2 interpolated the bands from 257 k-points that symmetry leaves distinct, and misses further points near the edges by about 3 meV. The crystal's lattice planes lie up to 10.0 Å apart, so each k-point near a band edge was put on a line of 16 across the zone, at right angles to those planes. As a check, the sums were repeated with lines of half as many, and with a Fourier series that is smoother from one line to the next, each time with other random shifts. That changes the given tables of Seebeck coefficients and conductivities by 5% or less, with a coefficient's size taken as at least 86 μV/K and at most 500.", "The highest power factor is sought among the dopings of 10¹⁷ to 10²¹ per cm³ that give the coefficient the carriers' own sign, and leave the Fermi level within 0.5 eV of the gap. At 300, 600 and 900 K it is still rising at one of those limits."]}, "run_times": {"this_property": ["r²SCAN+SOC single point with band energies, 4 runs (18 atoms, 48 k-points): from 11 s (bands at 8 k-points) to 36 s (bands at 64 k-points) on 16 vCPUs (Intel Xeon), summing to 86 s.", "Gaussian-process model of a hybrid's correction to the bands, 3 runs: 1 to 2 s each on 4 vCPUs (AMD EPYC), summing to 4 s.", "HSE06+SOC single point with band energies, 3 runs (18 atoms, 32 k-points, light settings): from 2.2 min to 2.8 min (both of those: bands at 9 k-points) on 32 vCPUs (Intel Xeon), summing to 7.2 min.", "r²SCAN+SOC single point with band energies, 2 runs (18 atoms, 48 k-points): 1.7 min (bands at 97 k-points) and 1.8 min (bands at 98 k-points) on 16 vCPUs (Intel Xeon).", "BoltzTraP2, band interpolation and Boltzmann transport, 3 runs (18 atoms, 19 bands): from 35 s (133 irreducible k-points) to 42 s (257 irreducible k-points) on 4 vCPUs (Intel Xeon), summing to 2.0 min.", "BoltzTraP2, band interpolation and search for valleys (18 atoms, 19 bands, 68 irreducible k-points): 4 s on 4 vCPUs (Intel Xeon).", "Together these used 5.3 vCPU-hours."]}}